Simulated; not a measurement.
{"formula": "Fr3AuI6", "space_group": "Immm", "property": "electric field gradients and quadrupole couplings", "method": {"name": "r²SCAN+rVV10", "program": "dft", "known_error": "These runs use's own PAW data, which differ from the ground state's."}, "notes": ["The gradients are for atoms at rest. Vzz is the tensor's principal value of largest size. A coupling is the size of eQVzz/h, for the isotope's tabulated quadrupole moment Q (Stone, IAEA, INDC(NDS)-0833, 2021). A site's number counts its element's sites in the structure's order.", "Spin–orbit coupling is left out, which can move the gradients at and beside Au and I. In our tests it moved some heavy elements' by next to nothing, and Bi's in Bi₂Se₃ by over half.", "We haven't compared a gradient at Fr1 and Fr2 with measurement, so the known error doesn't cover it.", "The remaining notes are on the crystal's structure and ground state.", "Nearly all the compounds of Fr from which the hull is built are copies of like elements' compounds, so a missing competing phase is likelier than usual.", "With spin–orbit coupling a gap in r²SCAN+rVV10 is usually too narrow, so it needn't be nearer the real one than the gap without."], "caution": "The crystal's structure or ground state is in some doubt; see the notes after the results.", "values": {"sites": {"Fr1": {"Vzz_1e21_V_per_m2": 12.6, "asymmetry": 0.63}, "Fr2": {"Vzz_1e21_V_per_m2": 5.65, "asymmetry": 0.39}, "Au": {"Vzz_1e21_V_per_m2": 14.4, "asymmetry": 0.01, "Vzz_axis": "along a", "isotope": "197Au", "quadrupole_coupling_size_MHz": 191, "highest_NQR_line_MHz": 95.6}, "I1": {"Vzz_1e21_V_per_m2": 4.68, "asymmetry": 0.33, "isotope": "127I", "quadrupole_coupling_size_MHz": 77.8, "highest_NQR_line_MHz": 22.9}, "I2": {"Vzz_1e21_V_per_m2": 83.1, "asymmetry": 0.13, "isotope": "127I", "quadrupole_coupling_size_MHz": 1383, "highest_NQR_line_MHz": 414}}}, "structure": {"cell": {"a": 5.573, "b": 8.062, "c": 21.527}, "sites": [["Fr", "2a", 0, 0, 0], ["Fr", "4j", 0.5, 0, 0.3087], ["Au", "2c", 0.5, 0.5, 0], ["I", "4i", 0, 0, 0.187], ["I", "8l", 0, 0.2327, 0.4125]], "relaxed_in": "r²SCAN+rVV10", "starting_structure": "a guess, made by putting other elements into another crystal's structure, with its cell estimated from like compounds, by learned potentials and a fit to DFT's volumes"}, "ground_state": {"method": "r²SCAN+rVV10", "program": "dft", "energy_above_hull_meV_per_atom": 43, "magnetic_order": "none"}, "notes_on_the_results": {"notes": ["By Löwdin's projections in the DFT code, Au's d orbitals hold 9.53 electrons, and dxy + dx²−y² − (dxz + dyz)/2 − dz² is −0.36, with z along the axis of Vzz. These counts move charge from anions to cations, so they compare only between sites with like neighbours, and to about 0.03 electron. A positive imbalance makes Vzz more positive, but uneven p orbitals, which aren't counted, often outweigh it.", "The gradient at Au is less sure than the known error says. Those of linear gold(I) were 11 to 38% too small, and those of square-planar gold(III) up to 1.9 mm/s off, most of all where the measured one is near zero.", "The remaining notes are on the crystal's structure and ground state.", "The crystal's relaxation began in space group C2/m with 10 atoms in the primitive cell, and ended within 0.03 Å of the higher symmetry of space group Immm.", "In our tests on compounds of Rh, Ir, Pd, Pt or Au with oxygen or a halogen, so narrow a gap in r²SCAN+rVV10 was typically 45 to 65% narrower than HSE06's, which may itself be too wide."]}, "run_times": {"this_property": ["r²SCAN+rVV10 single point with electric field gradients (10 atoms, 96 k-points): 46 s on 4 vCPUs (Intel Xeon).", "r²SCAN+rVV10 single point (10 atoms, 96 k-points): 34 s on 16 vCPUs (Intel Xeon).", "Together these used 12 vCPU-minutes."]}}